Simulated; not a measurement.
{"step": "SiH2Cl2* → SiH2Cl* + Cl*", "covered_by": "PF3*, 7 in the cell, or 4.4 a nm²", "face": "PtSi(011)", "about": "Part of a network of reactions for the thermal atomic layer deposition of PtSi on itself. The slab was cut from the crystal at rev-vdW-DF2's lattice (a = 5.657, b = 3.626, c = 5.967 Å), and is 8.2 Å thick, with its lowest 50% of atoms held and Si outermost. In rev-vdW-DF2 it had the lowest surface energy of 37 endings of 9 low-index faces that aren't polar, each in its smallest cell, at chemical potentials midway between those of the film's equilibria with its two neighbouring solids. In rev-vdW-DF2's tests of this slab with Cl, CO and an adatom, a finer k-mesh than the energies' moved an energy of adsorption by up to 0.02 eV (1.4%), and more held layers by 0.11 eV (9.7%), where the percentages are of those energies' mean size.", "method": "Plane-wave PAW DFT in our DFT code. rev-vdW-DF2 made the structures and vibrations, from starts that learned potentials proposed, and r²SCAN+rVV10, optB88-vdW and RPBE are single points on those structures. optB88-vdW is close kin to rev-vdW-DF2, so their agreement shows little. RPBE has no dispersion, so it binds large fragments too weakly, to the slab and to each other. A star marks what is adsorbed. Energies are electronic, with no zero-point energy unless they say so. PET-MAD ran with D3 dispersion. The slab is Pt48Si48, with its lowest 48 atoms held, in a cell of 1.58 nm² by 25 Å, with a dipole correction. Its k-mesh is 2×2 shifted for structures and 2×2 shifted for energies, which are extrapolated from a Gaussian smearing of 0.2 eV. Each energy had a search for lower electronic states. rev-vdW-DF2's also tested for a magnet, and the other methods have spin only where it found one. In a bond or a structure the slab's atoms are marked (s) and the layer's (l), and z is from the slab's highest atom under the layer alone. Atoms count as bonded within 1.22 times the sum of their covalent radii plus 0.1 Å, and hollows of different stacking aren't told apart. Wavenumbers are with the slab held still, so by the reduced mass the stretch of a bond to one of its atoms is too low, by up to about half where that atom is much the lighter. The layer is held still too, so the stretch of a heavy atom's bond to one of its light atoms can be several times too low. The layer's copies are spectators, and whatever the equation names is added to them. Every structure has that same count, which stay whole on the slab but are arranged anew, and its energy is taken against the layer alone, as its own search arranged it, which needn't be the lowest way. What is added can squeeze the spectators into the rest of a small cell, which can cost more than on a wide face at this coverage. Only a metal atom that is added, bare or in a complex, may bond to spectators, and not if one of its ligands is their like. Any other bond to one counts as another species, and so as another step. Whether such a layer would form, or last at a process's temperature, isn't tested here. Each reactant and product is at its lowest found, in a cell of its own with the whole layer. But SiH2Cl2* was sought by landing the free molecule, so a lower form may lie behind a barrier. A path may pass through such a form, and the values still count from the given one.", "the_layer_alone_in_rev-vdW-DF2": {"copies_by_their_bonds": {"P to 1 Pt": 3, "P to 1 Si": 2, "P to 2 Si": 2}}, "search": "The learned potential PET-MAD began 18 scans and 40 guesses with the bonds half made, tried tops in 64 further arrangements of the spectators, and refined the lowest. DFT tried 1 of its lowest paths, and a lower one may exist. Moves between sites, of the spectators too, are taken to be faster than the step.", "known_errors": ["Against 15 barriers of small molecules on Ru, Rh, Ir and NiAl, derived from measurements (three are those of functionals that match molecular beams, one of them RPBE), the mean absolute error was 0.41 eV (46% of the mean size) in rev-vdW-DF2, 0.50 (55%) in r²SCAN+rVV10, 0.35 (39%) in optB88-vdW and 0.16 (18%) in RPBE. On average rev-vdW-DF2 put the 7 from the gas 0.56 eV (77%) too low, the 5 splittings on the surface 0.29 eV (31%) too low and the 3 recombinations 0.28 eV (22%) too high. In rev-vdW-DF2, 29 differences between them of over 0.2 eV (0.87 on average) were 58% off, and 86% had the right sign. So rev-vdW-DF2 missed our pass mark (0.2 eV and 25%, with differences under 50% off and 85% right in sign). RPBE met it. Trends between faces are barely tested. No measured case had a halogen, a precursor or a large ligand, or was on Mo or a silicide.", "That check is of clean faces. Among spectators only two values were checked, water's binding among O on Ru and CO's barrier to burning among O on Rh (with 0.44 of a layer, against the measured 0.5), and the mean absolute error was 0.18 eV (20% of the mean size) in rev-vdW-DF2, 0.33 (37%) in r²SCAN+rVV10, 0.18 (21%) in optB88-vdW and 0.27 (30%) in RPBE. These are too few for a pass.", "A lower arrangement may exist. A fragment that is no step's reactant has seldom had such a start.", "Of 161 random states and tops on covered faces, a search twice as long from another seed found one lower by over 0.1 eV for 29 (18%), by 1.12 eV at most, and only a higher one for 25. It found one for 1 of the 2 that had none.", "In 14 random cases with no spin in the narrower cells, VASP's r²SCAN+rVV10 gave the saddles' heights over their two ends within 0.008 eV of this program's on average (1.0% of their mean size), and 0.04 eV at worst."], "outcome": "The top is a saddle that was converged on DFT's forces, with a negative curvature along its mode. DFT relaxations from its two sides gave the structures before and after it. Those could stop at 0.05 eV/Å, so either may be a shelf and no true minimum.", "top_above_the_reactants_eV": {"covered": {"rev-vdW-DF2": 0.71, "r²SCAN+rVV10": 0.74, "optB88-vdW": 0.63, "RPBE": 1.61, "range": "0.98 eV, 106% of their mean size (0.11 eV without RPBE)"}, "clean": {"rev-vdW-DF2": 0.43, "r²SCAN+rVV10": 0.42, "optB88-vdW": 0.52, "RPBE": 0.67}}, "top_above_the_free_molecule_eV": {"covered": {"optB88-vdW": 0.26, "RPBE": 1.71, "signs": "agree"}, "clean": {"rev-vdW-DF2": 0.07, "r²SCAN+rVV10": 0.01, "optB88-vdW": 0.06, "RPBE": 0.89}}, "top_above_the_products_eV": {"covered": {"rev-vdW-DF2": 1.93, "r²SCAN+rVV10": 2.34, "optB88-vdW": 1.94, "RPBE": 1.76, "range": "0.58 eV, 29% of their mean size (0.41 eV without RPBE)"}, "clean": {"rev-vdW-DF2": 1.76, "r²SCAN+rVV10": 2.0, "optB88-vdW": 1.79, "RPBE": 2.0}}, "reaction_energy_eV": {"covered": {"r²SCAN+rVV10": -1.6, "optB88-vdW": -1.31, "RPBE": -0.14, "signs": "agree"}, "clean": {"rev-vdW-DF2": -1.33, "r²SCAN+rVV10": -1.58, "optB88-vdW": -1.27, "RPBE": -1.34}}, "rise_of_the_top_from_the_clean_face_eV": {"r²SCAN+rVV10": 0.44, "optB88-vdW": 0.2, "RPBE": 0.82, "signs": "agree"}, "rates": {"about": "By transition-state theory, at kT/h over the highest in free energy of the top and the two sides, with no tunnelling, diffusion or count of equivalent paths. Where two fragments meet, a constant is per site, and is to be multiplied by both coverages. The adsorbate's atoms vibrate harmonically on a rigid slab, with imaginary modes and those under 50 cm⁻¹ raised to that, which understates the entropy of what is loosely bound. They leave out the layer's own vibrations and the entropy of its arrangements.", "°C": [200, 300, 400], "forward": {"rev-vdW-DF2_zero_point_change_to_the_top_eV": -0.02, "rev-vdW-DF2_prefactor_over_the_top_at_300_°C_per_s": "2.4e+11", "log10_rate_constant_per_s": {"rev-vdW-DF2": [4.1, 5.4, 6.3], "r²SCAN+rVV10": [3.7, 5.1, 6.0], "optB88-vdW": [4.9, 6.1, 6.9], "RPBE": [-5.6, -2.6, -0.5], "range": [10.5, 8.7, 7.4], "range_without_RPBE": [1.2, 1.0, 0.9]}}, "backward": {"rev-vdW-DF2_zero_point_change_to_the_top_eV": -0.02, "rev-vdW-DF2_prefactor_over_the_top_at_300_°C_per_s": "7.4e+12", "log10_rate_constant_per_s": {"rev-vdW-DF2": [-7.4, -3.8, -1.3], "r²SCAN+rVV10": [-11.8, -7.5, -4.4], "optB88-vdW": [-7.6, -4.0, -1.4], "RPBE": [-5.6, -2.4, -0.1], "range": [6.2, 5.1, 4.3], "range_without_RPBE": [4.4, 3.7, 3.1]}}, "from_the_gas": {"about": "Of an ideal gas that is trapped at every collision, and then either leaves or takes this step, on 15 sites a nm². It assumes a free way to where the path begins, which may be a ready hole in the layer, so the real chance may be orders of magnitude lower.", "collisions_per_site_and_s_at_10_Pa": [8000.0, 7300.0, 6700.0], "log10_chance_per_collision_if_the_way_in_is_free": {"rev-vdW-DF2": [-9.6, -8.5, -7.8], "r²SCAN+rVV10": [-9.5, -8.5, -7.7], "optB88-vdW": [-7.4, -6.8, -6.3], "RPBE": [-22.9, -19.5, -17.1], "range": [15.5, 12.7, 10.8], "range_without_RPBE": [2.2, 1.7, 1.5]}}}, "in_rev-vdW-DF2": {"apart": {"SiH2Cl2*": "it lies clear of the slab", "Cl*": "Cl to 1 Si", "SiH2Cl*": "Si to 1 Si"}, "along_the_path": {"before": {"eV_against_the_top_on_the_structures_mesh": -0.34, "parting_Si2–Cl5_Å": 2.12, "bonded": "Cl to 1 Si"}, "top": {"eV_against_the_top_on_the_structures_mesh": 0.0, "parting_Si2–Cl5_Å": 2.34, "bonded": "Si to 1 Si; Cl to 1 Si"}, "after": {"eV_against_the_top_on_the_structures_mesh": -1.31, "parting_Si2–Cl5_Å": 3.45, "bonded": "Si to 1 Si; Cl to 1 Si"}}, "at_the_top": {"bonds_to_the_slab_Å": {"Si2–Si(s)": [2.85], "Cl5–Si(s)": [2.23]}, "own_bonds_Å": {"Cl1–Si2": 2.1, "Si2–H3": 1.48, "Si2–H4": 1.47, "Si2–Cl5": 2.34}, "bader_charge_e": -0.17, "bader_charges_e": {"Cl1": -0.71, "Si2": 2.43, "H3": -0.59, "H4": -0.6, "Cl5": -0.69}, "work_function_eV": {"the_layer_alone": 4.98, "with_it": 5.34}, "wavenumbers_cm-1": "118i 43 64 98 129 153 200 279 417 456 716 763 817 2198 2271", "to_the_nearest_spectators_Å": ["H4–F(l) 2.31", "H3–F(l) 2.37", "Cl5–F(l) 3.14"], "structure_Å": "Cl1 0.00 0.00 4.41; Si2 -1.03 -0.26 2.60; H3 -2.40 -0.24 3.16; H4 -0.37 -1.42 1.98; Cl5 0.20 1.56 1.82; Si(s) -2.39 -0.19 0.10; Si(s) -0.02 2.03 -0.36; F(l) -0.80 -3.68 2.19; F(l) -4.20 -1.68 2.62; F(l) -0.61 4.48 2.66"}}, "doubts": ["Some of these results are doubtful; see the notes after them."], "notes_on_the_results": {"doubts": ["SiH2Cl*, with the layer, moves an atom of the slab by about 1.12 Å, so it doesn't simply lie on the face as that was cut.", "In rev-vdW-DF2 2 of 3 starts of SiH2Cl* didn't stay as they were. The lowest of those bonded to a spectator, or changed or pushed off one, 0.08 eV below the given state, which may be short-lived.", "The top, with the layer, moves an atom of the slab by about 1.64 Å, so it doesn't simply lie on the face as that was cut."]}, "run_times": ["a search for a fragment's layers with the learned potential PET-MAD (144 atoms): 4,446 s on 16 vCPUs (AMD EPYC).", "anneals by molecular dynamics, and relaxations with a learned potential, and not DFT (124 atoms): 162 s on one shared H100.", "relaxations with a learned potential, and not DFT (124 atoms): 2 s on one shared H100.", "rev-vdW-DF2 relaxation of a slab in our DFT code, 5 runs (124 atoms): 294 to 894 s each on 16 vCPUs (AMD EPYC, Intel Xeon).", "rev-vdW-DF2 single point on a slab in our DFT code, with a search for lower electronic states, 3 runs (124 to 129 atoms): 105 to 1,189 s each on 16 vCPUs (AMD EPYC, Intel Xeon).", "a search for a fragment's poses with the learned potential PET-MAD (101 atoms): 426 s on 16 vCPUs (Intel Xeon).", "a search for a step's saddles with the learned potential PET-MAD, 2 runs (101 to 129 atoms): 1,195 to 2,832 s each on 16 vCPUs (AMD EPYC, Intel Xeon).", "a search for a fragment's poses among spectators with the learned potential PET-MAD (129 atoms): 754 s on 16 vCPUs (AMD EPYC).", "rev-vdW-DF2 search for a saddle and its ends in our DFT code, with the learned potential PET-MAD choosing the steps (129 atoms): 2,547 s on 16 vCPUs (Intel Xeon).", "r²SCAN+rVV10 single point on a slab in our DFT code, with a search for lower electronic states, 2 runs (124 to 129 atoms): 312 to 346 s each on 16 vCPUs (AMD EPYC, Intel Xeon).", "optB88-vdW single point on a slab in our DFT code, with a search for lower electronic states, 2 runs (124 to 129 atoms): 80 to 141 s each on 16 vCPUs (AMD EPYC, Intel Xeon).", "RPBE single point on a slab in our DFT code, with a search for lower electronic states, 2 runs (124 to 129 atoms): 60 to 77 s each on 16 vCPUs (AMD EPYC, Intel Xeon).", "rev-vdW-DF2 force constants of an adsorbate by finite differences in our DFT code (129 atoms): 625 s on 16 vCPUs (AMD EPYC)."]}